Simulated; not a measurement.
{"formula": "Cr3MnPd12", "space_group": "P4/mmm", "property": "electric field gradients and quadrupole couplings", "method": {"name": "r²SCAN", "program": "our DFT code", "known_error": "In our tests on 74 crystals, none a known magnet or with a U, 83 quadrupole couplings lay typically 10% from the measured ones, but small ones can be far off, and in four salts with nearly degenerate d orbitals Fe's Mössbauer splittings were mostly 1.6 to 3 times too large."}, "notes": ["The gradients are for atoms at rest. Vzz is the tensor's principal value of largest size. A coupling is the size of eQVzz/h, for the isotope's tabulated quadrupole moment Q (Stone, IAEA, INDC(NDS)-0833, 2021). A site's number counts its element's sites in the structure's order.", "The gradients are those of the magnetic state, whose order, uneven filling of the orbitals or slight distortion can give a site a gradient or an asymmetry that the structure's symmetry forbids. Where it makes a site's atoms differ, the largest is given. An NQR line leaves out the hyperfine field of that order, which would split it.", "The remaining notes are on the crystal's structure and ground state.", "r²SCAN puts the magnetic metals Cr, Fe and Co too low in energy beside many of their compounds, so one that has been made can seem unstable, most of all where that element is among its competing phases.", "r²SCAN can give a metal moments that are too large, or that the real one lacks, and can choose the wrong order."], "caution": "Some of these results are doubtful; see the notes after them.", "values": {"sites": {"Cr1": {"Vzz_1e21_V_per_m2": null}, "Cr2": {"Vzz_1e21_V_per_m2": 0.49, "asymmetry": 0.0, "isotope": "53Cr", "quadrupole_coupling_size_MHz": 1.77, "highest_NQR_line_MHz": 0.887}, "Mn": {"Vzz_1e21_V_per_m2": 0.14, "asymmetry": 0.0, "Vzz_axis": "along c", "isotope": "55Mn", "quadrupole_coupling_size_MHz": 1.09, "highest_NQR_line_MHz": 0.327}, "Pd1": {"Vzz_1e21_V_per_m2": -3.83, "asymmetry": 0.0, "isotope": "105Pd", "quadrupole_coupling_size_MHz": 61.2, "highest_NQR_line_MHz": 18.4}, "Pd2": {"Vzz_1e21_V_per_m2": -3.41, "asymmetry": 0.0, "isotope": "105Pd", "quadrupole_coupling_size_MHz": 54.5, "highest_NQR_line_MHz": 16.3}, "Pd3": {"Vzz_1e21_V_per_m2": -4.01, "asymmetry": 0.0, "isotope": "105Pd", "quadrupole_coupling_size_MHz": 64.1, "highest_NQR_line_MHz": 19.2}, "Pd4": {"Vzz_1e21_V_per_m2": -3.86, "asymmetry": 0.01, "isotope": "105Pd", "quadrupole_coupling_size_MHz": 61.6, "highest_NQR_line_MHz": 18.5}, "Pd5": {"Vzz_1e21_V_per_m2": -3.97, "asymmetry": 0.0, "isotope": "105Pd", "quadrupole_coupling_size_MHz": 63.3, "highest_NQR_line_MHz": 19.0}}}, "structure": {"cell": {"a": 3.899, "c": 15.581}, "sites": [["Cr", "1a", 0, 0, 0], ["Cr", "2g", 0, 0, 0.2496], ["Mn", "1b", 0, 0, 0.5], ["Pd", "1c", 0.5, 0.5, 0], ["Pd", "1d", 0.5, 0.5, 0.5], ["Pd", "2h", 0.5, 0.5, 0.2496], ["Pd", "4i", 0, 0.5, 0.1249], ["Pd", "4i", 0, 0.5, 0.3745]], "relaxed_in": "r²SCAN", "starting_structure": "a calculated one from the Alexandria database"}, "ground_state": {"method": "r²SCAN", "program": "our DFT code", "energy_above_hull_meV_per_atom": 5, "magnetic_order": "antiferromagnetic"}, "notes_on_the_results": {"notes": ["In 10²¹ V/m², Vzz comes out as −0.19 (asymmetry 0.00) at Cr1. That isn't given as a value, since it changes much with the k-points.", "At Mn, a coarser mesh of k-points changes the gradient by 7%.", "By Löwdin's projections, Mn's d orbitals hold 5.38 electrons, and dxy + dx²−y² − (dxz + dyz)/2 − dz² is 0.00, with z along the axis of Vzz. These counts move charge from anions to cations, so they compare only between sites with like neighbours, and to about 0.03 electron. A positive imbalance makes Vzz more positive, but uneven p orbitals, which aren't counted, often outweigh it.", "The gradient at Pd1, Pd2, Pd3, Pd4 and Pd5 is what is left of large parts that cancel. In our repeats of gradients over 0.3 × 10²¹ V/m² that passed our other checks, our DFT code's and VASP's sizes differed by over a quarter at 3 of 36 sites of Pd and 12 of 55 of Pt.", "At Cr2, Pd1, Pd2, Pd3, Pd4 and Pd5, a coarser mesh of k-points may change the gradient by up to a quarter, or by 0.04 × 10²¹ V/m² where it is small."]}, "run_times": {"this_property": ["Our DFT code, r²SCAN single point with electric field gradients, 2 runs (32 atoms, spin-polarised): 2.7 min (128 k-points) and 3.5 min (256 k-points) on 16 vCPUs (Intel Xeon).", "Our DFT code, r²SCAN single point (32 atoms, 324 k-points, spin-polarised): 4.8 min on 16 vCPUs (Intel Xeon).", "Together these used 2.9 vCPU-hours."]}}